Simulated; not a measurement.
{"formula": "Mg3In2Se6", "space_group": "R3", "property": "Seebeck coefficient against doping and temperature", "of": {"carriers": "holes"}, "method": {"name": "Boltzmann equation at a constant relaxation time, on r²SCAN's bands with spin–orbit coupling and without rVV10", "program": "The DFT code and BoltzTraP2 26.3.1", "known_error": "In our only tests with gaps over 1 eV in r²SCAN, on three oxides and TiCoSb, whose gaps reach 2.2 eV, it fell short of all 14 measured coefficients, typically by a third."}, "notes": ["BoltzTraP2 interpolated the bands from 110 k-points that symmetry leaves distinct, and misses further points near the edges by about 1 meV.", "Each mass is that of one parabolic band with as many holes and the same conductivity or Seebeck coefficient.", "The values without an axis are for grains of all orientations side by side.", "While one sign of carrier conducts, the coefficient depends on how the relaxation time changes with energy, and not on its length. The second set of values has scattering in proportion to the density of states, which in doped crystals missed measurements by more, nearly always falling short, and sometimes had the wrong sign.", "The highest power factor is sought among the dopings of 10¹⁷ to 10²¹ per cm³ that give the coefficient the carriers' own sign, and leave the Fermi level within 0.5 eV of the gap.", "Doping only moves the Fermi level in the static crystal's bands, which is crude at 10²¹ per cm³. Phonon drag and polarons are left out, and whether the crystal can be so doped or so heated isn't calculated.", "The remaining notes are on the crystal's structure and ground state.", "The gap in r²SCAN+rVV10 is typically 20 to 30% too narrow, by our tests."], "caution": "Some of these results are doubtful; see the notes after them.", "values": {"net_doping_per_cm3": [1e+18, 1e+19, 1e+20, 1e+21], "seebeck_coefficient_microvolt_per_K": {"300 K": [553, 357, 176, 56], "600 K": [654, 456, 263, 95], "900 K": [703, 505, 309, 123]}, "seebeck_coefficient_with_scattering_by_density_of_states_microvolt_per_K": {"300 K": [482, 287, 113, 11], "600 K": [584, 386, 195, 45], "900 K": [633, 444, 250, 78]}, "seebeck_coefficient_by_axis_microvolt_per_K": {"a": {"300 K": [576, 379, 197, 68], "600 K": [678, 480, 286, 112], "900 K": [726, 529, 332, 145]}, "c": {"300 K": [548, 352, 170, 52], "600 K": [647, 449, 256, 89], "900 K": [695, 497, 300, 114]}}, "conductivity_over_relaxation_time_1e18_per_ohm_m_s": {"300 K": [0.025, 0.25, 2.3, 15], "600 K": [0.018, 0.18, 1.7, 13], "900 K": [0.014, 0.14, 1.4, 11]}, "conductivity_over_relaxation_time_by_axis_1e18_per_ohm_m_s": {"a": {"300 K": [0.0071, 0.071, 0.69, 6.0], "600 K": [0.0063, 0.063, 0.62, 5.3], "900 K": [0.0054, 0.054, 0.53, 4.6]}, "c": {"300 K": [0.061, 0.6, 5.4, 32], "600 K": [0.042, 0.42, 4.0, 27], "900 K": [0.031, 0.31, 3.0, 23]}}, "undoped_seebeck_coefficient_microvolt_per_K": {"900 K": -664}, "undoped_seebeck_coefficient_with_scattering_by_density_of_states_microvolt_per_K": {"900 K": -828}, "undoped_seebeck_coefficient_by_axis_microvolt_per_K": {"a": {"900 K": -809}, "c": {"900 K": -372}}, "undoped_conductivity_over_relaxation_time_1e18_per_ohm_m_s": {"900 K": 0.0006}, "undoped_conductivity_over_relaxation_time_by_axis_1e18_per_ohm_m_s": {"a": {"900 K": 0.0006}, "c": {"900 K": 0.0006}}, "undoped_carriers_of_each_sign_per_cm3": {"900 K": 4900000000000000.0}, "fermi_level_below_the_valence_band_top_eV": {"300 K": [-0.1, -0.04, 0.03, 0.16], "600 K": [-0.27, -0.15, -0.03, 0.14], "900 K": [-0.47, -0.29, -0.11, 0.11]}, "conductivity_mass_in_electron_masses": {"300 K": [1.1, 1.1, 1.2, 1.9], "600 K": [1.5, 1.6, 1.6, 2.2], "900 K": [2.0, 2.0, 2.1, 2.7]}, "seebeck_mass_in_electron_masses": {"300 K": [1.6, 1.6, 1.7, 1.9], "600 K": [1.7, 1.7, 1.8, 1.7], "900 K": [1.7, 1.7, 1.7, 1.5]}, "highest_power_factor_over_relaxation_time_1e10_W_per_m_K2_s": {"300 K": 7.2, "600 K": 15, "900 K": 19}, "doping_at_that_power_factor_per_cm3": {"300 K": 2e+20, "600 K": 4e+20, "900 K": 5e+20}, "seebeck_coefficient_at_that_power_factor_microvolt_per_K": {"300 K": 145, "600 K": 166, "900 K": 183}, "gap_of_these_bands_eV": 1.5}, "structure": {"cell": {"a": 7.226, "c": 20.198}, "sites": [["Mg", "9b", 0.0021, 0.3171, 0], ["In", "3a", 0, 0, 0.1636], ["In", "3a", 0, 0, 0.4993], ["Se", "3a", 0, 0, 0.2941], ["Se", "3a", 0, 0, 0.6287], ["Se", "3a", 0, 0, 0.9525], ["Se", "9b", 0.0223, 0.3542, 0.4614]], "relaxed_in": "r²SCAN+rVV10", "starting_structure": "a calculated one, made by putting other elements into a structure from the Materials Project or the Crystallography Open Database and relaxing it with the learned potential PET-OMat"}, "ground_state": {"method": "r²SCAN+rVV10", "program": "dft", "energy_above_hull_meV_per_atom": 39, "magnetic_order": "none"}, "notes_on_the_results": {"notes": ["The bands have a gap of 1.50 eV, against a gap of 1.53 eV without spin–orbit coupling.", "Within 0.3 eV of their top, the valence bands have maxima at Γ (one valley) and at Γ (one valley, 0.30 eV lower).", "The undoped values hang on the gap, and the coefficient above all on the assumption that electrons and holes have the same relaxation time. At 900 K they hold only for a perfect crystal, since a real one's defects can outnumber so few carriers. At 900 K the coefficient can be tens of μV/K off, since the sums count no state over 18 kT from the Fermi level. At 300 and 600 K the gap is too wide for the sums to give them."]}, "run_times": {"this_property": ["r²SCAN single point, 2 runs (11 atoms): 13 s (50 k-points) and 22 s (5×5×5 k-mesh) on 4 vCPUs (AMD EPYC).", "r²SCAN single point with band energies, 2 runs (11 atoms, 50 k-points): 13 s (bands at 3 k-points) and 26 s (bands at 36 k-points) on 4 vCPUs (AMD EPYC).", "r²SCAN+SOC single point with band energies, 3 runs (11 atoms, 50 k-points): from 33 s (bands at 23 k-points) to 48 s (bands at 38 k-points) on 16 vCPUs, summing to 2.0 min.", "BoltzTraP2, band interpolation and Boltzmann transport (11 atoms, 16 bands, 110 irreducible k-points): 4 s on 4 vCPUs (Intel Xeon).", "BoltzTraP2, band interpolation and search for valleys (11 atoms, 16 bands, 110 irreducible k-points): 2 s on 4 vCPUs (Intel Xeon).", "Together these used 38 vCPU-minutes."]}}